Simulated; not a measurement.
{"material": "amorphous B₅₁Al₂₉Si₂₀ oxide", "nominal_atomic_percent": {"Al": 11.15, "B": 19.62, "O": 61.54, "Si": 7.69}, "how_its_cells_were_made": "The learned potential PET-MAD-S 1.6 cooled 6 melts of about 99 atoms (starting temperature 3500 to 4300 K) at 95 to 120 K/ps, with its pressure corrected to DFT's, to 45% of their starting temperature, and then to 300 K in a few ps. VASP, in r²SCAN+rVV10 without spin, then relaxed each glass's atoms and volume at 0 K. Springs kept the hot anions from pairing. So fast a quench leaves more disorder than a real glass has, and the composition may really crystallise or unmix.", "cell": "Number 1 of 6. One cell's values scatter about the glass's.", "atoms_in_the_cell": {"Al": 11, "B": 19, "O": 61, "Si": 8}, "structure": {"method": "A learned potential's quench, last relaxed in r²SCAN+rVV10 by our DFT code.", "cubic_cell_side_angstrom": 10.994, "positions_angstrom": {"Al": [[7.69, 8.11, 2.35], [5.89, 6.49, 4.57], [7.51, 0.27, 3.97], [0.7, 1.89, 1.5], [2.56, 6.05, 9.47], [0.0, 9.11, 6.42], [0.05, 1.92, 9.27], [4.94, 0.87, 4.88], [5.98, 3.29, 3.33], [8.41, 3.16, 1.01], [6.85, 5.65, 1.76]], "B": [[0.83, 1.26, 6.64], [2.84, 5.32, 1.22], [7.47, 5.35, 6.57], [1.53, 3.89, 10.68], [6.49, 3.56, 7.68], [4.71, 6.56, 0.27], [10.12, 6.31, 3.71], [6.46, 10.48, 9.67], [6.1, 8.63, 0.05], [9.41, 1.31, 2.52], [9.32, 8.82, 4.09], [3.2, 2.12, 3.05], [1.39, 10.99, 10.85], [9.31, 5.82, 8.13], [10.02, 0.77, 4.78], [3.86, 4.55, 3.4], [4.67, 5.29, 7.79], [5.16, 9.36, 5.04], [10.85, 10.04, 9.06]], "O": [[6.5, 9.13, 9.83], [5.18, 8.05, 4.99], [3.58, 1.1, 3.83], [9.41, 7.52, 3.55], [4.38, 5.42, 6.41], [2.28, 0.81, 6.6], [10.59, 9.01, 9.91], [10.37, 0.93, 3.43], [4.74, 1.63, 6.45], [10.74, 7.5, 6.88], [8.24, 9.44, 3.47], [1.84, 4.44, 0.93], [10.66, 5.85, 4.84], [1.35, 7.23, 9.3], [8.01, 5.79, 7.77], [6.75, 8.95, 1.17], [7.34, 2.4, 10.92], [6.02, 10.36, 4.55], [9.9, 2.25, 1.61], [10.62, 10.15, 7.77], [10.21, 5.54, 2.59], [0.88, 2.65, 10.75], [3.44, 5.48, 2.4], [7.57, 0.2, 9.4], [5.23, 0.12, 9.85], [9.66, 6.57, 9.21], [2.72, 10.78, 10.61], [5.6, 5.62, 0.59], [7.04, 4.04, 6.51], [4.2, 3.17, 2.83], [6.98, 2.46, 8.27], [8.74, 0.67, 5.15], [7.25, 3.96, 2.23], [10.8, 6.86, 0.43], [10.25, 5.1, 7.39], [4.93, 7.86, 0.03], [9.3, 4.53, 0.37], [10.15, 9.37, 4.93], [1.71, 9.23, 6.17], [0.84, 0.23, 1.03], [0.15, 0.84, 5.59], [8.13, 0.99, 2.46], [6.6, 6.88, 3.01], [7.27, 6.2, 5.56], [9.38, 2.08, 9.39], [0.57, 2.06, 7.64], [5.45, 4.26, 8.25], [4.11, 10.13, 5.62], [2.81, 3.42, 6.89], [5.26, 4.89, 3.89], [1.82, 4.47, 9.53], [4.04, 6.12, 8.63], [2.0, 2.31, 2.5], [2.91, 4.44, 4.45], [3.42, 10.07, 8.15], [3.38, 1.62, 8.8], [8.26, 6.7, 1.24], [1.7, 5.7, 6.46], [6.3, 1.78, 4.11], [3.31, 6.15, 0.17], [0.54, 0.17, 9.67]], "Si": [[9.69, 5.89, 1.08], [0.12, 6.05, 6.39], [3.72, 0.12, 9.37], [10.87, 7.4, 9.87], [3.41, 1.99, 7.23], [2.93, 4.77, 6.0], [7.8, 1.82, 9.5], [2.85, 10.16, 6.64]]}}, "density": {"method": "The volume that VASP's r²SCAN+rVV10 gave after the learned potential's quench.", "known_error": "It was 4% from the measured density (root mean square) in 45 oxide glasses and dense films.", "g_per_cm3": 2.13}, "thermal_conductivity": {"method": "Calculated by the harmonic theory of Allen and Feldman, in r²SCAN+rVV10 without spin, by our plane-wave PAW DFT code. That relaxed the cell's atoms again at its volume, to 0.003 eV/Å, and found its force constants by perturbation theory, at 500 eV and Γ. They were interpolated to 4×4×4 wavevectors, with the long-ranged forces of the Born charges. A mode's diffusivity sums its couplings to the others by the heat flux, and we gave that sum's delta function a Gaussian's standard deviation of 1.8 meV, which is four spacings of the lower half of the modes. The modes have Bose–Einstein statistics, and the structure is frozen at every temperature. Anharmonicity, the long free paths of sound waves, any electrons' heat and a film's interfaces are left out.", "known_error": "It usually reads low, and it failed its check on films. For about 55 bulk oxide glasses at room temperature, it gave a median 0.8 of the measured value, and 0.65 to 1.1 for eight in ten. About a quarter of those were measured as diffusivities, which we multiplied by our own heat capacities. For 19 oxide and nitride films the median was 0.8 too, but that range was 0.5 to 1.6, and it predicted the changes between one laboratory's films no better than assuming none. In–Zn and In–Ga–Zn oxides read 0.45 to 0.75, and no oxide of Hf or Zr could be checked. Other temperatures are nearly unchecked, and the cold values can be much lower still, as Si₃N₄'s was at 100 K.", "at_300_k_w_per_m_k": 0.749, "along_x_y_and_z_at_300_k_w_per_m_k": [0.843, 0.685, 0.718], "by_temperature_w_per_m_k": {"100 K": 0.382, "150 K": 0.517, "200 K": 0.616, "250 K": 0.691, "300 K": 0.749, "400 K": 0.832, "500 K": 0.886, "600 K": 0.923}}, "dielectric_response": {"method": "Perturbation theory in r²SCAN+rVV10 by our DFT code, on a shifted 2×2×2 mesh, with the ions' part from the harmonic modes at Γ. One soft mode can dominate that part in a cell.", "known_error": "These weren't themselves checked against measurements. In 356 oxide cells both constants were a median 2% above those of a method in VASP, whose static constant erred by about 25% against measured oxides. That one was 1.6 to 1.8 times too high for five of nine films with much La or Zr, and only 0.4 to 0.6 of the four highest measured constants, those of Nb₂O₅, SrTa₂O₆, LaLuO₃ and a bismuth borate.", "electronic_dielectric_constant": 2.21, "static_dielectric_constant": 4.67, "mean_born_charges_e": {"Al": 2.73, "B": 2.2, "O": -1.59, "Si": 3.17}}, "run_times": ["r²SCAN+rVV10 relaxation, perturbation theory with a field and Allen–Feldman sums in our DFT code (99 atoms): 378 s on 16 vCPUs (AMD EPYC)."]}